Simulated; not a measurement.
{"formula": "Ca2Pt4InSi3", "space_group": "P-4m2", "property": "relaxed structure and formation energy", "method": {"name": "r²SCAN", "program": "our DFT code", "known_error": "On alloys and other crystals with few anions or none in our tests, it missed measured formation enthalpies by 0.05 eV per atom and volumes by 1.5% on average. Its competing phases and elements may have used any of our builds. Put on one zero, their energies agreed within 0.13 meV per atom in nine of ten, but about one magnetic run in fifty ended in another state."}, "notes": ["A learned potential took the relaxation's first steps, and DFT finished it. No distortion of lower symmetry was looked for, except any that an order of spins or orbitals brings, so the crystal may be unstable against one.", "The values with spin–orbit coupling rest on a further run, with no atom moved. All the others leave it out. In our tests on six compounds, our DFT code and VASP differed by 0.01 eV per atom on average in the coupling's effect on the formation energy.", "The hull is built from a list of measured and predicted phases of these elements, in the same method. Most of those were relaxed by a learned potential and then loosely by DFT, which in a few left the potential's cell as it was.", "In our tests the cohesive energies of 22 transition metals missed by 0.4 eV per atom on average, and a compound carries its elements' errors in proportion.", "The states at the Fermi level are averaged over about 0.1 eV.", "A label such as Pt1 counts that element's sites, in the structure's order.", "The formation energy is relative to fcc Ca, fcc Pt, tetragonal In and diamond Si.", "Our list of phases has no other structure of this formula, so none was compared."], "values": {"formation_energy_eV_per_atom": -0.934, "energy_above_hull_meV_per_atom": 52, "cohesive_energy_eV_per_atom": 5.26, "band_gap_eV": 0.0, "states_at_fermi_level_per_eV_per_atom": 0.44, "unenhanced_sommerfeld_coefficient_mJ_per_K2_per_mol_of_atoms": 1.04, "density_g_per_cm3": 9.53, "volume_Å3_per_atom": 18.47, "magnetic_order": "none", "formation_energy_with_spin_orbit_eV_per_atom": -0.914, "band_gap_with_spin_orbit_eV": 0.0, "states_at_fermi_level_with_spin_orbit_per_eV_per_atom": 0.46, "dimensions_of_bonding": 3, "is_polar": false, "nearest_neighbours_Å": {"Pt–Si": 2.34, "Pt–In": 2.63, "Ca–Pt": 3.18}, "neighbours": {"Ca": "8 Pt (4 at 3.18 and 4 at 3.29 Å), 6 Si (4 at 3.24 and 2 at 3.39 Å) and 2 In at 3.39 Å [1 more Si at 3.79 Å]", "Pt1 and Pt2": "4 Si at 2.46 Å, 4 Pt at 2.99 Å and 4 Ca at 3.29 Å", "Pt3": "3 Si (1 at 2.34 and 2 at 2.63 Å), 2 In at 2.63 Å and 4 Ca at 3.18 Å", "In": "4 Pt at 2.63 Å, 4 Si at 2.99 Å and 4 Ca at 3.39 Å [distorted cuboctahedron]", "Si1": "4 Pt at 2.63 Å, 4 In at 2.99 Å and 4 Ca at 3.39 Å [distorted cuboctahedron]", "Si2": "5 Pt (1 at 2.34 and 4 at 2.46 Å) and 4 Ca at 3.24 Å [1 more Ca at 3.79 Å]"}, "shortest_distances_of_other_pairs_Å": {"Si–Si": 3.92}, "lowest_mixture_of_other_formulas": [{"formula": "CaPt2Si2", "space_group": "P4/nmm", "share_of_atoms": 0.5, "formation_energy_eV_per_atom": -1.013, "structure_is_by_analogy": true}, {"formula": "CaPt2InSi", "space_group": "P4/nmm", "share_of_atoms": 0.5, "formation_energy_eV_per_atom": -0.957, "structure_is_from": "OQMD"}], "energy_above_that_mixture_meV_per_atom": 52}, "structure": {"cell": {"a": 4.224, "c": 10.35}, "sites": [["Ca", "2g", 0, 0.5, 0.2439], ["Pt", "1a", 0, 0, 0], ["Pt", "1b", 0.5, 0.5, 0], ["Pt", "2g", 0, 0.5, 0.6517], ["In", "1c", 0.5, 0.5, 0.5], ["Si", "1d", 0, 0, 0.5], ["Si", "2g", 0, 0.5, 0.8774]], "relaxed_in": "r²SCAN", "before_relaxation": {"source": "a calculated one from the Alexandria database", "space_group": "P-4m2", "cell": {"a": 4.224, "c": 10.534}, "sites": [["Ca", "2g", 0, 0.5, 0.2431], ["Pt", "1a", 0, 0, 0], ["Pt", "1b", 0.5, 0.5, 0], ["Pt", "2g", 0, 0.5, 0.6525], ["In", "1c", 0.5, 0.5, 0.5], ["Si", "1d", 0, 0, 0.5], ["Si", "2g", 0, 0.5, 0.8759]]}}, "notes_on_the_results": {"notes": ["No lower state came from starting with parallel or opposed spins."]}, "run_times": {"relaxation_and_ground_state": ["The learned potential PET-MAD, first guess at the structure, which DFT may not use (10 atoms): 15 s on 4 vCPUs (AMD EPYC).", "Our DFT code, r²SCAN single point, 9 runs (10 atoms): from 6 s (216 k-points, light settings) to 21 s (486 k-points) on 4 vCPUs (AMD EPYC), summing to 2.0 min.", "Our DFT code, r²SCAN single point, 3 runs (20 atoms, spin-polarised, light settings): from 17 s (98 k-points) to 21 s (128 k-points) on 16 vCPUs (AMD EPYC), summing to 56 s.", "Our DFT code, r²SCAN relaxation (10 atoms, 196 k-points, 5 steps): 21 s on 4 vCPUs (AMD EPYC).", "Our DFT code, r²SCAN relaxation (10 atoms, 486 k-points, 5 steps): 16 s on 16 vCPUs (AMD EPYC).", "Our DFT code, r²SCAN single point with band energies (10 atoms, 256 k-points, bands at 126 k-points): 11 s on 16 vCPUs (AMD EPYC).", "Our DFT code, r²SCAN single point with density of states (10 atoms, 147 k-points, 1,176-point k-mesh for the density of states): 18 s on 4 vCPUs (AMD EPYC).", "Our DFT code, r²SCAN+SOC single point with density of states (10 atoms, 147 k-points, 1,176-point k-mesh for the density of states): 37 s on 16 vCPUs (AMD EPYC).", "Together these used 44 vCPU-minutes."]}}